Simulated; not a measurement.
{"formula": "Ti4TaRh3", "space_group": "P4/mmm", "property": "Bader charges", "method": {"name": "r²SCAN, with Bader's analysis of the density", "program": "our DFT code", "known_error": "In our tests on over 100 crystals, our DFT code's and VASP's mean charges of an element differed by 0.01 e in the median, and by about 0.3 e at most, in perchlorates, where our DFT code's match a calculation with all the electrons."}, "notes": ["Sites are numbered by element in the order of the structure's list, and are given only where an element's atoms differ by 0.05 e or more.", "A Bader charge is not an oxidation state: in a salt it's usually smaller, and in an alloy it also counts how the atoms share the space.", "Our own script averages the atoms' charges, and gives any maximum of the density on a bond between two like atoms of a non-metal or metalloid to those atoms.", "Electrons between the atoms, as in an electride, count as an atom's unless the density has a maximum there.", "The values leave out spin–orbit coupling."], "structure": {"cell": {"a": 3.123, "c": 12.603}, "sites": [["Ti", "2g", 0, 0, 0.1365], ["Ti", "2g", 0, 0, 0.3797], ["Ta", "1c", 0.5, 0.5, 0], ["Rh", "1d", 0.5, 0.5, 0.5], ["Rh", "2h", 0.5, 0.5, 0.2627]], "relaxed_in": "r²SCAN", "starting_structure": "a calculated one from the Alexandria database"}, "values": {"mean_charges_e": {"Ti": 1.31, "Ta": -0.79, "Rh": -1.48}, "charges_of_unlike_sites_e": {"Ti1": 1.15, "Ti2": 1.47}, "mean_basin_volumes_Å3": {"Ti": 10.1, "Ta": 21.7, "Rh": 20.3}}, "ground_state": {"method": "r²SCAN", "program": "our DFT code", "energy_above_hull_meV_per_atom": 42, "magnetic_order": "none"}, "run_times": {"this_property": ["Our DFT code, r²SCAN single point with Bader charges (8 atoms, 726 k-points): 12 s on 4 vCPUs (AMD EPYC)."]}}